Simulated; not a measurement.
{"formula": "Al2GeO4(OH)2", "space_group": "C2/c", "property": "phonon spectrum", "method": {"name": "harmonic phonons by finite displacements in r²SCAN", "program": "The DFT code for the forces and phonopy 4.13 for the interpolation, with our own scripts for the force constants and sums", "known_error": "In our tests of r²SCAN on insulators without moments, the highest optical frequency at Γ, without any longitudinal shift, was typically 1.3% from the measured one (91 crystals) and the entropy at 298 K 1.2% (62), with nine in ten within about 6 and 4%, but one soft polar mode was 30% too low."}, "notes": ["The force constants are from frozen waves at 6 distinct wavevectors, on a superlattice that is at least 9 Å across.", "The LO–TO splitting is from Born charges and ε∞ found by perturbation theory with r²SCAN.", "The optical frequencies at Γ are without the shift of the longitudinal modes.", "On a superlattice under 10 Å across the displacements may be off by 5% or more, since it has few of the long waves on which they rest.", "The sums over the modes are given whether or not the crystal survives to each temperature, and leave out anharmonicity and thermal expansion.", "An instability between the calculated wavevectors could be missed, as could a weak one to a uniform strain.", "The Debye temperature is that of a Debye spectrum with the same mean frequency, and can lie far from the usual one, which rests on the sound waves.", "The dispersion's lines are in the reciprocal axes of the conventional cell, and run from Γ up to the wave that doubles the primitive cell. A point with * is interpolated, which is least sure for the lowest branches, and can make a real mode imaginary. At ζ = 0 the longitudinal modes have their shift for that direction. On a superlattice under 10 Å across, a low mode with * can be off by half or more, as one was in our test of HfVGe.", "Wavevectors q are in the reciprocal axes of the conventional cell. After ≡ comes the shortest equivalent one.", "The remaining notes are on the crystal's structure and ground state.", "The gap in r²SCAN is typically 20 to 30% too narrow, by our tests."], "values": {"has_imaginary_modes": false, "highest_frequency_cm-1": 3737, "optical_frequencies_at_gamma_cm-1": [143, 150, 170, 183, 216, 230, 230, 238, 260, 263, 272, 284, 318, 325, 331, 333, 354, 376, 378, 380, 397, 401, 402, 407, 413, 449, 455, 482, 486, 487, 493, 512, 525, 527, 531, 540, 560, 561, 582, 588, 598, 601, 632, 639, 646, 688, 691, 694, 708, 712, 761, 797, 829, 832, 836, 867, 925, 1130, 1135, 3681, 3683, 3704, 3707], "highest_longitudinal_frequency_at_gamma_cm-1": 3736, "frequencies_at_zone_boundary_cm-1": {"q = (0, 0, 1/2)": [72, 72, 87, 87, 158, 158, 209, 209, 229, 229, 242, 242, 274, 274, 287, 287, 323, 323, 361, 361, 368, 368, 392, 392, 402, 402, 424, 424, 457, 457, 473, 473, 495, 495, 518, 518, 541, 541, 565, 565, 583, 583, 596, 596, 632, 632, 640, 640, 693, 693, 705, 705, 771, 771, 815, 815, 835, 835, 932, 932, 1133, 1133, 3682, 3682, 3706, 3706], "q = (1/2, 1/2, 0)": [112, 125, 171, 184, 205, 205, 210, 212, 213, 236, 247, 250, 274, 281, 292, 303, 310, 337, 345, 347, 360, 366, 375, 379, 410, 422, 425, 432, 433, 459, 466, 474, 493, 497, 505, 506, 509, 525, 540, 559, 560, 569, 577, 620, 626, 629, 663, 670, 685, 696, 700, 715, 760, 806, 814, 818, 836, 838, 874, 930, 1126, 1144, 3685, 3693, 3708, 3731], "q = (1/2, 1/2, 1/2)": [124, 146, 153, 181, 193, 197, 218, 224, 227, 231, 242, 257, 269, 279, 286, 288, 300, 332, 348, 358, 364, 370, 385, 399, 403, 415, 425, 429, 441, 447, 461, 467, 475, 505, 505, 518, 525, 530, 544, 547, 568, 571, 577, 620, 621, 627, 661, 675, 678, 699, 701, 715, 777, 785, 812, 816, 838, 842, 875, 930, 1128, 1142, 3685, 3692, 3709, 3729], "q = (1, 0, 0) ≡ (0, 1, 0)": [132, 161, 164, 183, 186, 199, 200, 213, 214, 221, 253, 255, 266, 270, 283, 289, 293, 322, 327, 336, 362, 374, 382, 401, 404, 419, 422, 424, 444, 445, 457, 481, 483, 486, 492, 509, 536, 544, 555, 562, 574, 581, 606, 617, 630, 641, 641, 656, 690, 704, 708, 710, 712, 747, 814, 829, 836, 868, 898, 929, 1123, 1129, 3685, 3688, 3701, 3705], "q = (1, 0, 1/2) ≡ (0, 1, 1/2)": [149, 149, 168, 168, 194, 194, 209, 209, 220, 220, 252, 252, 273, 273, 287, 287, 321, 321, 332, 332, 361, 361, 375, 375, 400, 400, 420, 420, 454, 454, 482, 482, 484, 484, 503, 503, 523, 523, 560, 560, 604, 604, 609, 609, 627, 627, 647, 647, 700, 700, 709, 709, 724, 724, 820, 820, 854, 854, 915, 915, 1127, 1127, 3686, 3686, 3703, 3703]}, "dispersion_cm-1": {"(ζ, 0, 0)": {"ζ = 0": [0, 0, 0, 143, 150, 171, 183, 216, 230, 233, 238, 260, 263, 272, 284, 318, 325, 331, 333, 354, 376, 378, 380, 397, 401, 406, 413, 434, 449, 455, 482, 486, 493, 512, 523, 525, 531, 537, 540, 560, 563, 582, 593, 598, 601, 632, 646, 647, 690, 691, 694, 708, 761, 795, 797, 829, 832, 836, 925, 953, 1130, 1135, 3681, 3683, 3707, 3738], "ζ = 1/2*": [118, 160, 182, 183, 188, 190, 203, 210, 220, 229, 248, 253, 265, 283, 300, 301, 321, 333, 337, 351, 355, 363, 376, 389, 403, 414, 427, 429, 443, 462, 469, 477, 490, 502, 503, 505, 518, 525, 543, 554, 565, 569, 589, 604, 620, 632, 661, 674, 686, 687, 707, 717, 756, 801, 811, 813, 832, 843, 891, 922, 1131, 1137, 3687, 3688, 3716, 3728], "ζ = 1": [132, 161, 164, 183, 186, 199, 200, 213, 214, 221, 253, 255, 266, 270, 283, 289, 293, 322, 327, 336, 362, 374, 382, 401, 404, 419, 422, 424, 444, 445, 457, 481, 483, 486, 492, 509, 536, 544, 555, 562, 574, 581, 606, 617, 630, 641, 641, 656, 690, 704, 708, 710, 712, 747, 814, 829, 836, 868, 898, 929, 1123, 1129, 3685, 3688, 3701, 3705]}, "(0, ζ, 0)": {"ζ = 0": [0, 0, 0, 143, 150, 170, 183, 216, 230, 230, 238, 260, 263, 272, 284, 318, 325, 331, 333, 354, 376, 379, 380, 397, 401, 402, 407, 444, 449, 456, 482, 486, 487, 493, 512, 525, 527, 531, 540, 560, 561, 588, 598, 601, 631, 639, 646, 688, 691, 694, 708, 712, 721, 790, 797, 832, 836, 851, 867, 976, 1130, 1135, 3681, 3683, 3704, 3712], "ζ = 1/2*": [87, 94, 130, 146, 174, 191, 193, 205, 228, 230, 236, 259, 259, 273, 276, 302, 313, 332, 335, 343, 371, 375, 387, 395, 396, 402, 427, 439, 445, 461, 463, 480, 487, 492, 503, 515, 533, 540, 542, 547, 564, 586, 605, 614, 622, 640, 652, 670, 688, 706, 709, 711, 714, 766, 820, 820, 837, 857, 886, 950, 1129, 1132, 3683, 3685, 3703, 3709], "ζ = 1": [132, 161, 164, 183, 186, 199, 200, 213, 214, 221, 253, 255, 266, 270, 283, 289, 293, 322, 327, 336, 362, 374, 382, 401, 404, 419, 422, 424, 444, 445, 457, 481, 483, 486, 492, 509, 536, 544, 555, 562, 574, 581, 606, 617, 630, 641, 641, 656, 690, 704, 708, 710, 712, 747, 814, 829, 836, 868, 898, 929, 1123, 1129, 3685, 3688, 3701, 3705]}, "(0, 0, ζ)": {"ζ = 0": [0, 0, 0, 143, 150, 177, 183, 216, 230, 238, 241, 260, 263, 272, 284, 318, 325, 331, 333, 354, 376, 378, 380, 397, 401, 402, 413, 442, 449, 455, 482, 486, 488, 493, 512, 525, 531, 540, 560, 560, 582, 587, 598, 601, 630, 632, 639, 646, 691, 694, 702, 708, 761, 787, 797, 829, 832, 836, 925, 937, 1130, 1135, 3681, 3683, 3705, 3707], "ζ = 1/4*": [38, 45, 73, 111, 145, 176, 208, 210, 228, 231, 246, 246, 267, 275, 278, 308, 322, 331, 342, 356, 372, 384, 386, 389, 398, 408, 421, 425, 459, 461, 466, 481, 493, 495, 516, 522, 537, 540, 562, 563, 582, 586, 596, 599, 631, 632, 639, 644, 692, 694, 703, 707, 764, 780, 804, 824, 834, 836, 927, 936, 1131, 1134, 3681, 3683, 3706, 3706], "ζ = 1/2": [72, 72, 87, 87, 158, 158, 209, 209, 229, 229, 242, 242, 274, 274, 287, 287, 323, 323, 361, 361, 368, 368, 392, 392, 402, 402, 424, 424, 457, 457, 473, 473, 495, 495, 518, 518, 541, 541, 565, 565, 583, 583, 596, 596, 632, 632, 640, 640, 693, 693, 705, 705, 771, 771, 815, 815, 835, 835, 932, 932, 1133, 1133, 3682, 3682, 3706, 3706]}}, "density_of_states": {"bin_width_cm-1": 200, "percent_of_modes": [9, 28, 28, 17, 9, 3, 0, 0, 0, 0, 0, 0, 0, 0, 0, 0, 0, 0, 6]}, "mean_frequency_cm-1": 688, "mean_frequency_by_element_cm-1": {"Al": 428, "Ge": 304, "O": 516, "H": 1653}, "debye_temperature_of_the_mean_frequency_K": 1319, "widest_gap_cm-1": 2537, "branch_groups": [{"branches": 60, "range_cm-1": [0, 976], "kinetic_energy_percent": {"O": 59, "Al": 20, "H": 11}}, {"branches": 2, "range_cm-1": [1123, 1144], "kinetic_energy_percent": {"H": 93}}, {"branches": 2, "range_cm-1": [3681, 3693], "kinetic_energy_percent": {"H": 94}}, {"branches": 2, "range_cm-1": [3701, 3737], "kinetic_energy_percent": {"H": 94}}], "zero_point_energy_meV_per_atom": 127.9, "vibrational_free_energy_meV_per_atom": {"50 K": 128, "100 K": 127, "200 K": 123, "298 K": 114, "600 K": 57, "1000 K": -68}, "vibrational_entropy_J_per_K_mol_atoms": {"50 K": 0.3, "100 K": 1.7, "200 K": 6.5, "298 K": 11.6, "600 K": 24.2, "1000 K": 35.3}, "isochoric_heat_capacity_J_per_K_mol_atoms": {"50 K": 0.8, "100 K": 3.8, "200 K": 10.5, "298 K": 15.0, "600 K": 20.5, "1000 K": 22.5}, "isochoric_specific_heat_at_298_K_J_per_g_K": 0.734, "mean_on_site_force_constant_N_per_m": {"Al": 339, "Ge": 569, "O": 356, "H": 279}, "rms_displacement_along_one_axis_at_298_K_Å": {"Al": 0.062, "Ge": 0.055, "O": 0.072, "H": 0.166}, "rms_displacement_along_one_axis_at_0_K_Å": {"Al": 0.043, "Ge": 0.033, "O": 0.052, "H": 0.145}, "rms_displacement_by_axis_at_298_K_Å": {"Al": {"a": 0.065, "b": 0.061, "c": 0.063}, "Ge": {"a": 0.055, "b": 0.056, "c": 0.056}, "O": {"a": 0.072, "b": 0.07, "c": 0.076}, "H": {"a": 0.138, "b": 0.152, "c": 0.21}}}, "structure": {"cell": {"a": 5.324, "b": 8.405, "c": 8.954, "beta": 102.29}, "sites": [["Al", "8f", 0.0774, 0.134, 0.4139], ["Ge", "4e", 0, 0.778, 0.25], ["O", "8f", 0.0701, 0.0921, 0.91], ["O", "8f", 0.0955, 0.3492, 0.4594], ["O", "8f", 0.2284, 0.1552, 0.2376], ["H", "8f", 0.0664, 0.4039, 0.0505]], "relaxed_in": "r²SCAN", "starting_structure": "a calculated one from the Materials Project"}, "ground_state": {"method": "r²SCAN", "program": "dft", "energy_above_hull_meV_per_atom": 7, "magnetic_order": "none"}, "notes_on_the_results": {"notes": ["The zone's boundary is listed only where a wave doubles the cell. The softest mode there has 46% of its kinetic energy on O, 31% on Ge and 22% on Al, and moves the atoms mostly along a. O moves furthest."]}, "run_times": {"this_property": ["r²SCAN single point, 35 runs (22 atoms, 64 k-points): 15 to 30 s each on 4 vCPUs (AMD EPYC), summing to 14 min.", "r²SCAN single point, 117 runs (44 atoms, 32 k-points): 8 to 20 s each on 16 vCPUs, summing to 25 min.", "r²SCAN DFPT permittivity and Born charges with their ground state (22 atoms, 48 k-points, further k-points of its own for the field's response): 17 s on 16 vCPUs (AMD EPYC).", "phonopy, phonon spectrum and thermal properties from given force constants (22 atoms): 10 s on 4 vCPUs (AMD EPYC).", "phonopy, phonon density of states from given force constants (22 atoms): 5 s on 4 vCPUs (AMD EPYC).", "phonopy, phonon dispersion from given force constants (22 atoms): 2 s on 4 vCPUs (AMD EPYC).", "Together these used 7.7 vCPU-hours."]}}